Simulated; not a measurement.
{"formula": "SrUSn2S6", "space_group": "R3", "property": "spin–orbit splittings at the band edges", "method": {"name": "r²SCAN with spin–orbit coupling", "program": "dft", "known_error": "In our tests on 11 semiconductors with no atom heavier than tellurium, r²SCAN's split-off energies were typically 5% under the measured ones (in Carrier and Wei, arXiv:cond-mat/0403409), while its gaps are usually too narrow, and its spin splittings have had only one test against measurement (Sakano et al., arXiv:1205.3005)."}, "notes": ["The bands, and so the gap, were made self-consistent with spin–orbit coupling, with no atom moved.", "Coordinates of k are in the reciprocal axes of the conventional cell.", "The remaining notes are on the crystal's structure and ground state.", "The ground state's two gaps alone don't show whether spin–orbit coupling has inverted the bands.", "With spin–orbit coupling a gap in r²SCAN+rVV10 is usually too narrow, unless the bands are inverted, so it needn't be nearer the real one than the gap without."], "caution": "Some of these results are doubtful; see the notes after them.", "values": {"r²SCAN_gap_without_the_coupling_eV": 0.6, "r²SCAN_gap_with_the_coupling_eV": 0.38, "valence_top_at": "near k = (0.04, 0.04, 0)", "conduction_bottom_at": "near k = (0.62, −0.54, 0.42)", "valence_spin_splitting_meV": 9, "valence_spin_splitting_coefficient_α_eV_Å": 0.06, "conduction_spin_splitting_meV": 77}, "structure": {"cell": {"a": 7.12, "c": 18.189}, "sites": [["Sr", "3a", 0, 0, 0], ["U", "3a", 0, 0, 0.4849], ["Sn", "3a", 0, 0, 0.2835], ["Sn", "3a", 0, 0, 0.7948], ["S", "9b", 0.0048, 0.3791, 0.2224], ["S", "9b", 0.0253, 0.7315, 0.3939]], "relaxed_in": "r²SCAN+rVV10", "starting_structure": "a calculated one from the Alexandria database"}, "ground_state": {"method": "r²SCAN+rVV10", "program": "dft", "energy_above_hull_meV_per_atom": 165, "magnetic_order": "none"}, "notes_on_the_results": {"notes": ["In so narrow a gap the coupling may have inverted the bands, which this calculation doesn't check.", "r²SCAN's gap with the coupling, 0.38 eV, is well under HSE06's with spin–orbit coupling, 0.98, which can make the spin splittings many times too large.", "Without the coupling, the conduction edge at the zone-boundary point k = (0, 0.5, 1) has three levels within 255 meV. With it, the second pair of levels there lies 434 meV higher than the first, and the third 531 meV higher. The closest fit to one threefold level has a split-off energy of 431 meV. That doesn't count as a value, since they may be unrelated f levels of U.", "Without the coupling, the valence edge isn't a threefold level that lies clear of the other bands, so it gets no split-off energy.", "Spins at the valence edge: the band's two branches lie 8.8 meV apart. The edge lies 0.074 Å⁻¹ from Γ, where time reversal makes them meet, and 1.2 meV higher than the band there. Near Γ they part by 2αk, with a linear coefficient α of 0.06 eV Å across [0 0 1] and under 0.05 along it. The spins mix Rashba's pattern with a radial one. Their component along any one axis makes up at most 35% of their squared length, with each direction of k weighted by its splitting squared. Rashba's pattern makes up 18% of the spins' squared length, with the same weights.", "Spins at the conduction edge: the band's two branches lie 77 meV apart. The edge is a valley away from the k-points at which time reversal makes them meet, so it has no linear coefficient. Of such points the band comes nearest to the edge at the zone-boundary point k = (0, 0.5, 1), 29 meV higher, near which its branches part by 2αk, with α of 0.25 eV Å roughly along [1 3 0], 0.19 roughly along [1 0 −3], and 0.11 at right angles to both.", "The remaining notes are on the crystal's structure and ground state.", "At its size, the gap in r²SCAN+rVV10 is typically 20 to 40% too narrow, by our tests, and can be under half the real one."]}, "run_times": {"this_property": ["r²SCAN single point, 2 runs (10 atoms): 13 s (50 k-points) and 21 s (162 k-points) on 4 vCPUs (Intel Xeon).", "r²SCAN single point with band energies (10 atoms, 98 k-points, bands at 89 k-points): 14 s on 16 vCPUs (Intel Xeon).", "r²SCAN single point with band energies (10 atoms, 98 k-points, bands at 13 k-points): 21 s on 4 vCPUs (Intel Xeon).", "r²SCAN+SOC single point with band energies (10 atoms, 4×4×4 k-mesh, with a search for the band edges over many further k-points): 32 s on 16 vCPUs (Intel Xeon).", "Together these used 16 vCPU-minutes."]}}